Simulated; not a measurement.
{"formula": "Cu3Al2Se6", "space_group": "I-42d", "property": "relaxed structure and formation energy", "method": {"name": "r²SCAN", "program": "dft", "known_error": "On compounds other than oxides and halides in our tests, it missed measured formation enthalpies by 0.06 eV per atom and volumes by 1.6% on average. Its competing phases and elements may have used any of our builds. Put on one zero, their energies agreed within 0.13 meV per atom in nine of ten, but about one magnetic run in fifty ended in another state."}, "notes": ["A learned potential took the relaxation's first steps, and DFT finished it. No distortion of lower symmetry was looked for, except any that an order of spins or orbitals brings, so the crystal may be unstable against one.", "The hull is built from a list of measured and predicted phases of these elements, in the same method. Most of those were relaxed by a learned potential and then loosely by DFT, which in a few left the potential's cell as it was.", "In our tests the cohesive energies of 22 transition metals missed by 0.4 eV per atom on average, and a compound carries its elements' errors in proportion.", "The states at the Fermi level are averaged over about 0.1 eV.", "A label such as Cu1 counts that element's sites, in the structure's order.", "The formation energy is relative to fcc Cu, fcc Al and trigonal Se.", "Our list of phases has no other structure of this formula, so none was compared.", "The relaxed crystal is itself among the listed phases, one from the Materials Project."], "values": {"formation_energy_eV_per_atom": -0.494, "energy_above_hull_meV_per_atom": 92, "cohesive_energy_eV_per_atom": 3.59, "band_gap_eV": 0.0, "states_at_fermi_level_per_eV_per_atom": 0.7, "unenhanced_sommerfeld_coefficient_mJ_per_K2_per_mol_of_atoms": 1.65, "density_g_per_cm3": 4.88, "volume_Å3_per_atom": 22.23, "magnetic_order": "none", "dimensions_of_bonding": 3, "is_polar": false, "nearest_neighbours_Å": {"Cu–Se": 2.35, "Al–Se": 2.37}, "neighbours": {"Cu1": "4 Se at 2.38 Å [CuSe₄ tetrahedron, angles 107 to 114°]", "Cu2": "4 Se (2 at 2.35 and 2 at 2.39 Å) [CuSe₄ tetrahedron, angles 106 to 113°]", "Al": "4 Se (2 at 2.37 and 2 at 2.44 Å) [AlSe₄ tetrahedron, angles 105 to 112°]", "Se1": "2 Cu at 2.39 Å and 2 Al at 2.44 Å", "Se2": "2 Cu at 2.35 and 2.38 Å and 1 Al at 2.37 Å"}, "shortest_distances_of_other_pairs_Å": {"Cu–Al": 3.8, "Cu–Cu": 3.82}, "lowest_mixture_of_other_formulas": [{"formula": "Cu2AlSe3", "space_group": "Cc", "share_of_atoms": 0.545, "formation_energy_eV_per_atom": -0.573, "structure_is_from": "OQMD"}, {"formula": "CuAlSe2", "space_group": "I-42d", "share_of_atoms": 0.364, "formation_energy_eV_per_atom": -0.753, "structure_is_from": "the Materials Project"}, {"formula": "Se", "share_of_atoms": 0.091}], "energy_above_that_mixture_meV_per_atom": 92}, "structure": {"cell": {"a": 5.44, "c": 33.046}, "sites": [["Cu", "4a", 0, 0, 0], ["Cu", "8c", 0, 0, 0.3312], ["Al", "8c", 0, 0, 0.1698], ["Se", "8d", 0.2539, 0.25, 0.125], ["Se", "16e", 0.2375, 0.7433, 0.7106]], "relaxed_in": "r²SCAN", "before_relaxation": {"source": "a calculated one from the Materials Project", "space_group": "I-42d", "cell": {"a": 5.48, "c": 33.676}, "sites": [["Cu", "4a", 0, 0, 0], ["Cu", "8c", 0, 0, 0.3314], ["Al", "8c", 0, 0, 0.1691], ["Se", "8d", 0.2563, 0.25, 0.125], ["Se", "16e", 0.2409, 0.7446, 0.7099]]}}, "notes_on_the_results": {"notes": ["Through its 4 Se, Cu1 shares corners with 4 Cu (Cu–Se–Cu 108°) and 4 Al. Through its 4 Se, Cu2 shares corners with 4 Cu (Cu–Se–Cu 108 to 112°) and 6 Al. Through its 4 Se, Al shares corners with 8 Cu and 2 Al (Al–Se–Al 111°).", "No lower state came from starting with parallel or opposed spins."]}, "run_times": {"relaxation_and_ground_state": ["The learned potential PET-MAD, first guess at the structure, which DFT may not use (22 atoms): 9 s on 4 vCPUs (Intel Xeon).", "r²SCAN single point, 3 runs (22 atoms): from 50 s (100 k-points, light settings) to 85 s (25 k-points, spin-polarised) on 4 vCPUs (Intel Xeon), summing to 3.3 min.", "r²SCAN single point, 10 runs: from 17 s (22 atoms, 243 k-points) to 1.9 min (44 atoms, 64 k-points, spin-polarised, light settings) on 16 vCPUs, summing to 6.5 min.", "r²SCAN relaxation (22 atoms, 100 k-points, 5 steps): 49 s on 16 vCPUs (Intel Xeon).", "r²SCAN single point with band energies (22 atoms, 100 k-points, bands at 65 k-points): 66 s on 16 vCPUs (Intel Xeon).", "Together these used 2.5 vCPU-hours."]}}